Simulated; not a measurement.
{"formula": "HgCdTe2", "space_group": "Pbcn", "property": "spin–orbit splittings at the band edges", "method": {"name": "r²SCAN with spin–orbit coupling", "program": "dft", "known_error": "In our tests on 11 semiconductors with no atom heavier than tellurium, r²SCAN's split-off energies were typically 5% under the measured ones (in Carrier and Wei, arXiv:cond-mat/0403409), while its gaps are usually too narrow, and its spin splittings have had only one test against measurement (Sakano et al., arXiv:1205.3005)."}, "notes": ["The bands, and so the gap, were made self-consistent with spin–orbit coupling, with no atom moved.", "The crystal has an inversion, which with time reversal keeps every level twofold, so no band's spins are split.", "The remaining notes are on the crystal's structure and ground state.", "Without spin–orbit coupling, a narrow gap in r²SCAN+rVV10 of a compound of Sb, Te, Hg or Tl can be too wide as well as too narrow.", "With spin–orbit coupling a gap in r²SCAN+rVV10 is usually too narrow, so it needn't be nearer the real one than the gap without."], "caution": "The crystal's structure or ground state is in some doubt; see the notes after the results.", "values": {"r²SCAN_gap_without_the_coupling_eV": 1.06, "r²SCAN_gap_with_the_coupling_eV": 0.84, "valence_top_at": "Γ", "conduction_bottom_at": "Γ", "valence_spin_splitting_meV": 0, "valence_spin_splitting_coefficient_α_eV_Å": 0, "conduction_spin_splitting_meV": 0, "conduction_spin_splitting_coefficient_α_eV_Å": 0}, "structure": {"cell": {"a": 6.35, "b": 12.985, "c": 6.426}, "sites": [["Hg", "4c", 0, 0.0954, 0.25], ["Cd", "4c", 0, 0.7462, 0.25], ["Te", "8d", 0.2117, 0.3828, 0.0476]], "relaxed_in": "r²SCAN+rVV10", "starting_structure": "a calculated one from the Alexandria database"}, "ground_state": {"method": "r²SCAN+rVV10", "program": "dft", "energy_above_hull_meV_per_atom": 29, "magnetic_order": "none"}, "notes_on_the_results": {"notes": ["Without the coupling, the valence edge at Γ has three levels within 211 meV. With it, the second pair of levels there lies 191 meV lower than the first, and the third 799 meV lower. The closest fit to one threefold level has a split-off energy of 686 meV. That doesn't count as a value, since without the coupling another level lies 759 meV lower, and the coupling here may be strong enough to mingle the two.", "Without the coupling, the conduction edge isn't a threefold level that lies clear of the other bands, so it gets no split-off energy.", "The remaining notes are on the crystal's structure and ground state.", "The crystal's relaxation began in space group P2_1/c with 16 atoms in the primitive cell, and ended within 0.03 Å of the higher symmetry of space group Pbcn.", "Another structure of this formula, one from the Materials Project in space group R3m, lies 25 meV per atom below the crystal.", "The ground state's band edges weren't searched for again with spin–orbit coupling, so its gap with that may be too wide."]}, "run_times": {"this_property": ["r²SCAN single point, 2 runs (16 atoms): 18 s (18 k-points) and 50 s (64 k-points) on 4 vCPUs (AMD EPYC).", "r²SCAN single point with band energies (16 atoms, 18 k-points, bands at 57 k-points): 17 s on 16 vCPUs (AMD EPYC).", "r²SCAN single point with band energies, 2 runs (16 atoms, 18 k-points): 22 s (bands at 5 k-points) and 27 s (bands at 9 k-points) on 4 vCPUs (AMD EPYC).", "r²SCAN+SOC single point with band energies (16 atoms, 18 k-points, with a search for the band edges over many further k-points): 25 s on 16 vCPUs (AMD EPYC).", "Together these used 19 vCPU-minutes."]}}